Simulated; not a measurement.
{"formula": "DySCl", "space_group": "P2_1/c", "property": "Bader charges", "method": {"name": "r²SCAN, with Bader's analysis of the density", "program": "our DFT code", "known_error": "In our tests on ten compounds of lanthanides with 4f in the core, our DFT code's charge on the lanthanide was 0.03 to 0.08 e higher than VASP's, and no other element's differed by more."}, "notes": ["A Bader charge is not an oxidation state: in a salt it's usually smaller, and in an alloy it also counts how the atoms share the space.", "Our own script averages the atoms' charges, and gives any maximum of the density on a bond between two like atoms of a non-metal or metalloid to those atoms.", "The remaining notes are on the crystal's structure and ground state.", "Dy is calculated as trivalent, with its 4f electrons held in the core, so their moment and levels are left out. Its PAW file is pslibrary's, regenerated with an added f projector that was set by agreement with VASP.", "The gap in r²SCAN is usually too narrow, but the 4f levels that are left out, above all Pr's and Tb's, can really lie inside a wide gap, and make the real one narrower still."], "structure": {"cell": {"a": 6.625, "b": 6.656, "c": 6.798, "beta": 100.98}, "sites": [["Dy", "4e", 0.1887, 0.0445, 0.2937], ["S", "4e", 0.0637, 0.7426, 0.5121], ["Cl", "4e", 0.4376, 0.167, 0.6607]], "relaxed_in": "r²SCAN", "starting_structure": "a calculated one from the Materials Project"}, "values": {"mean_charges_e": {"Dy": 2.03, "S": -1.27, "Cl": -0.76}, "mean_basin_volumes_Å3": {"Dy": 15.6, "S": 28.7, "Cl": 29.2}}, "ground_state": {"method": "r²SCAN", "program": "our DFT code", "energy_above_hull_meV_per_atom": 0, "magnetic_order_without_4f_moments": "none"}, "notes_on_the_results": {"notes": ["The remaining notes are on the crystal's structure and ground state.", "Only estimates put some other structures of this formula higher, so one may still be lower. They rest on stored DFT results in our DFT code's r²SCAN+rVV10 and VASP's r²SCAN, shifted by a fit to the scale of our DFT code's r²SCAN. Only the shift depends on structures that a learned potential relaxed."]}, "run_times": {"this_property": ["Our DFT code, r²SCAN single point with Bader charges (12 atoms, 126 k-points): 21 s on 4 vCPUs (AMD EPYC)."]}}